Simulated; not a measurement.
{"conductor": "Al (fcc)", "boundary": "Σ3 (111)[1-10] symmetric tilt boundary (the coherent twin)", "disorientation_deg": 60.0, "guest": "F", "series": ["The resistance that guests add to the Σ3 (111)[1-10] symmetric tilt boundary of Al (fcc)", "The resistance that F adds to conductors' grain boundaries"], "method": "Landauer transmission at zero bias between two semi-infinite perfect crystals, from plane-wave PAW DFT in our DFT code, in r²SCAN, PBEsol and LAK (the meta-GGA of Lebeda, Aschebrock and Kümmel), all on one structure. The junction's potential comes from a slab of 46 atoms, with about 15 Å or more of each crystal, k-points that span 38 Å or more, a Gaussian smearing of 0.1 eV and no search for lower electronic states. Each crystal's potential comes from a bulk run of its own. The plane waves fade out smoothly around 570 eV in r²SCAN, 510 eV in PBEsol and 570 eV in LAK. The conductance per area, G, is averaged over the electrons' energies at 300 K, with the atoms at rest, and is summed over 1,321 inequivalent k-points in r²SCAN, which the program refined. With G₁ and G₂ the perfect crystals' ballistic conductances, the specific resistance is 1/G − (1/G₁ + 1/G₂)/2, a formula that takes the arriving electrons' directions to be randomised. 1 fΩ m² is 10⁻¹⁵ Ω m². Those sizes and methods are of the cell with 7.24 guests per nm². The clean boundary has the same cutoffs, in its own repeat.", "structure_found_by": "The clean boundary is flat, ordered and at 0 K. 4,520 trials on interatomic potentials, ranked by the learned potential PET-MAD, proposed its forms. r²SCAN relaxed the best in a periodic bicrystal, whose boundaries are about 14 Å apart, and this is the lowest that ended soundly, or the simplest that ties with it. It was then set between two perfect crystals at r²SCAN's lattice, which were held at the offset of that bicrystal's grains, and r²SCAN relaxed the 21 Å between them again, in a slab with about 7 Å or more of each. At 1.21 guests per nm², a learned potential proposed the guest's sites, r²SCAN relaxed 6 of them, and the lowest sound one was taken. Each denser cell starts from that site in a smaller repeat, with no new search, so it needn't be the lowest form at its coverage, and whether it would form wasn't calculated. Every cell was relaxed as a bicrystal with guests at one of its two boundaries, whose grains could part and slide, and then between perfect crystals as the clean one was. The guests are an ordered array, and not a random one. The dilute guest had no moment over 0.1 μB, so no cell has spin.", "tests": "On 15 ordered grain boundaries in 11 conductors, 25 Å of each crystal in the slab changed the resistance by at most 0.5%. Relaxing a region about 10 Å thicker around each of those boundaries changed its resistance by at most 2%. As a second code, SIESTA with TBtrans repeated 200 of our smaller ordered boundaries in PBEsol, on the same structures and by the same formula. Of those, 95 had a guest, and 183 were drawn at random. It gave no result on 2 more. Our DFT code's whole resistance differed from SIESTA's by a median 1.3%, and by at most 20%. In seven null tests, in which the guest was the host's own atom in a shaken supercell, the resistance came within 1.5% of the clean boundary's, and our margin for a real change is twice that. Without the refined run, what the guests add in the main method moved by a median 0.2% of the clean boundary's resistance, and by at most 3%, in 51 cells of 19 cases. A null test at copper's coherent twin was then 3.6% off, so without that run the margin is 7% at a boundary that reflects under a tenth.", "lab_check": "We found no usable measurement of what a known amount of an impurity adds to a boundary's resistance. On elemental metals' clean boundaries this method missed its lab check, as in earlier studies, since real polycrystals resisted up to several times as much.", "the_dilute_site": {"about": "In r²SCAN, PBEsol and RPBE, on r²SCAN's structures, scaled to each method's lattice, at a fixed length and at 0 K. A negative energy favours the boundary over the guest's lowest site in the bulk. In 20 tests, twice the area moved such an energy by about 0.04 eV on average (3 to 6% of the mean size), and by 0.2 eV at most. The lab check above isn't of these energies.", "sort": "in place of Al", "distance_from_the_boundary's_plane_A": 1.78, "segregation_energy_eV": {"r²SCAN": -0.03, "PBEsol": -0.04, "RPBE": -0.04}}, "by_coverage": [{"guests_per_nm2": 1.21, "guests'_spacing_along_their_rows_and_between_those_A": [9.8, 8.4], "doubts": ["Some of these results are doubtful; see the notes after them."], "results": {"r²SCAN": {"specific_resistance_fOhm_m2": 0.202, "conductance_per_fOhm_m2": 1.09, "perfect_crystal's_ballistic_conductance_per_fOhm_m2": 1.4, "percent_of_channels_reflected": 22.0, "program's_estimate_of_the_k_sum's_error_in_the_conductance_percent": 0.7}, "PBEsol": {"specific_resistance_fOhm_m2": 0.188, "conductance_per_fOhm_m2": 1.153, "perfect_crystal's_ballistic_conductance_per_fOhm_m2": 1.47, "percent_of_channels_reflected": 21.7, "program's_estimate_of_the_k_sum's_error_in_the_conductance_percent": 0.7}, "LAK": {"specific_resistance_fOhm_m2": 0.207, "conductance_per_fOhm_m2": 1.069, "perfect_crystal's_ballistic_conductance_per_fOhm_m2": 1.37, "percent_of_channels_reflected": 22.1, "program's_estimate_of_the_k_sum's_error_in_the_conductance_percent": 0.6}}, "clean_boundary's_specific_resistance_fOhm_m2": {"r²SCAN": 0.136, "PBEsol": 0.132, "LAK": 0.134}, "added_resistance_fOhm_m2": {"r²SCAN": 0.066, "PBEsol": 0.056, "LAK": 0.072}, "added_as_percent_of_the_clean": {"r²SCAN": 49, "PBEsol": 43, "LAK": 54}, "agreement": "All 3 methods with a value have it raise the resistance, by 43% to 54%.", "in_r²SCAN": {"guest's_neighbours_within_1.25_times_its_shortest_bonds_A": {"Al": [1.94, 1.95, 1.95]}, "widening_over_the_clean_boundary_A": 0.05, "grains'_slide_from_the_start_A": 0.03, "largest_change_in_a_distance_under_3.5_A_from_the_start_A": 0.02, "guest's_Bader_charge_e": "left out, as the program doubted its basins"}, "notes_on_the_results": {"doubts": ["In r²SCAN and PBEsol and LAK this cell or the clean one lacks the second, refined self-consistent run, so their difference is less sure."]}}, {"guests_per_nm2": 2.89, "guests'_spacing_along_their_rows_and_between_those_A": [4.9, 7.1], "doubts": ["Some of these results are doubtful; see the notes after them."], "results": {"r²SCAN": {"specific_resistance_fOhm_m2": 0.33, "conductance_per_fOhm_m2": 0.9578, "perfect_crystal's_ballistic_conductance_per_fOhm_m2": 1.4, "percent_of_channels_reflected": 31.6, "program's_estimate_of_the_k_sum's_error_in_the_conductance_percent": 0.7}, "PBEsol": {"specific_resistance_fOhm_m2": 0.299, "conductance_per_fOhm_m2": 1.021, "perfect_crystal's_ballistic_conductance_per_fOhm_m2": 1.47, "percent_of_channels_reflected": 30.6, "program's_estimate_of_the_k_sum's_error_in_the_conductance_percent": 0.7}, "LAK": {"specific_resistance_fOhm_m2": 0.344, "conductance_per_fOhm_m2": 0.9327, "perfect_crystal's_ballistic_conductance_per_fOhm_m2": 1.37, "percent_of_channels_reflected": 32.0, "program's_estimate_of_the_k_sum's_error_in_the_conductance_percent": 0.7}}, "clean_boundary's_specific_resistance_fOhm_m2": {"r²SCAN": 0.136, "PBEsol": 0.132, "LAK": 0.134}, "added_resistance_fOhm_m2": {"r²SCAN": 0.194, "PBEsol": 0.168, "LAK": 0.209}, "added_as_percent_of_the_clean": {"r²SCAN": 143, "PBEsol": 128, "LAK": 156}, "agreement": "All 3 methods with a value have it raise the resistance, by 128% to 156%.", "in_r²SCAN": {"guest's_neighbours_within_1.25_times_its_shortest_bonds_A": {"Al": [1.94, 1.95, 1.96]}, "widening_over_the_clean_boundary_A": 0.1, "grains'_slide_from_the_start_A": 0.2, "largest_change_in_a_distance_under_3.5_A_from_the_start_A": 0.39, "guest's_Bader_charge_e": "left out, as the program doubted its basins"}, "notes_on_the_results": {"doubts": ["In r²SCAN and PBEsol and LAK this cell or the clean one lacks the second, refined self-consistent run, so their difference is less sure."]}}, {"guests_per_nm2": 7.24, "guests'_spacing_along_their_rows_and_between_those_A": [2.8, 4.9], "doubts": ["Some of these results are doubtful; see the notes after them."], "results": {"r²SCAN": {"specific_resistance_fOhm_m2": 0.99, "conductance_per_fOhm_m2": 0.5859, "perfect_crystal's_ballistic_conductance_per_fOhm_m2": 1.4, "percent_of_channels_reflected": 58.0, "program's_estimate_of_the_k_sum's_error_in_the_conductance_percent": 0.6}, "PBEsol": {"specific_resistance_fOhm_m2": 0.901, "conductance_per_fOhm_m2": 0.6325, "perfect_crystal's_ballistic_conductance_per_fOhm_m2": 1.47, "percent_of_channels_reflected": 57.0, "program's_estimate_of_the_k_sum's_error_in_the_conductance_percent": 0.7}, "LAK": {"specific_resistance_fOhm_m2": 1.03, "conductance_per_fOhm_m2": 0.5669, "perfect_crystal's_ballistic_conductance_per_fOhm_m2": 1.37, "percent_of_channels_reflected": 58.6, "program's_estimate_of_the_k_sum's_error_in_the_conductance_percent": 0.7}}, "clean_boundary's_specific_resistance_fOhm_m2": {"r²SCAN": 0.136, "PBEsol": 0.132, "LAK": 0.134}, "added_resistance_fOhm_m2": {"r²SCAN": 0.854, "PBEsol": 0.769, "LAK": 0.899}, "added_as_percent_of_the_clean": {"r²SCAN": 629, "PBEsol": 585, "LAK": 669}, "agreement": "All 3 methods with a value have it raise the resistance, by 585% to 669%.", "in_r²SCAN": {"guest's_neighbours_within_1.25_times_its_shortest_bonds_A": {"Al": [1.84, 1.89]}, "widening_over_the_clean_boundary_A": 0.16, "grains'_slide_from_the_start_A": 1.59, "largest_change_in_a_distance_under_3.5_A_from_the_start_A": 1.47, "guest's_Bader_charge_e": "left out, as the program doubted its basins"}, "notes_on_the_results": {"doubts": ["From its start at the searched site the grains slid by 1.6 Å, and neighbours' distances changed by up to 1.5 Å. So the boundary has changed its form, and the added resistance includes that.", "In r²SCAN and PBEsol and LAK this cell or the clean one lacks the second, refined self-consistent run, so their difference is less sure."]}}], "the_boundary": {"about": "In r²SCAN, for the clean boundary in the periodic bicrystal. A bond joins atoms within 3.41 Å. An atom is disturbed if its neighbours lie, as a root mean square, over a tenth of the shortest bond from their places in either grain. So small an energy is sensitive to the k-points. ", "lattice_constants_A": [3.995, 3.995, 3.995], "energy_J_m2": 0.067, "excess_volume_A3_per_A2": 0.03, "repeat's_area_A2": 6.9, "the_boundary's_plane_is": "a mirror", "disturbed_atoms_per_nm2": 14.5, "net_bonds_missing_per_nm2": 0.0, "shortest_distances_A": {"bicrystal": {"Al–Al": 2.82}, "bulk": {"Al–Al": 2.82}}}, "structure_at_7.24_guests_per_nm2": {"guest's_place_among_the_atoms_between_counted_from_0": 7, "repeat_in_the_plane_A": [[2.8246, 0.0, 0.0], [0.0, 4.8924, 0.0]], "lower_crystal": {"fills_the_heights_below_A": 3.46, "vectors_A": [[1.4123, -2.4462, 0.0], [2.8246, 0.0, 0.0], [1.4123, -0.8154, 2.3063]], "atoms_A": [["Al", 0.79, 1.235, 6.919]]}, "atoms_between_A": [["Al", 2.192, 2.049, 4.637], ["Al", 0.78, 4.494, 4.615], ["Al", 2.184, 3.698, 6.926], ["Al", 0.771, 1.224, 6.945], ["Al", 0.762, 2.887, 9.188], ["Al", 2.169, 0.459, 9.322], ["Al", 0.741, 0.22, 11.68], ["F", 0.731, 3.315, 12.095], ["Al", 0.723, 3.153, 13.981], ["Al", 2.137, 0.773, 14.051], ["Al", 2.124, 4.008, 16.336], ["Al", 0.714, 1.564, 16.375], ["Al", 0.705, 4.818, 18.654], ["Al", 2.118, 2.386, 18.667], ["Al", 2.109, 0.758, 20.955], ["Al", 0.697, 3.207, 20.963], ["Al", 0.688, 1.589, 23.266], ["Al", 2.101, 4.033, 23.265]], "upper_crystal": {"fills_the_heights_above_A": 24.425, "vectors_A": [[-1.4123, 2.4462, 0.0], [-2.8246, 0.0, 0.0], [-1.4123, 0.8154, 2.3063]], "atoms_A": [["Al", -0.734, 0.784, 20.966]]}}, "notes_on_the_results": {"doubts": ["In r²SCAN the guest hardly binds to this boundary, if at all, so it wouldn't gather there. Its site lies 1.8 Å from the plane."]}, "run_times": ["r²SCAN relaxation between two leads, in our DFT code, 2 runs (15 to 30 atoms): 4 to 63 s each on 16 vCPUs (AMD EPYC, Intel Xeon).", "r²SCAN relaxation of a bicrystal and its third vector, in our DFT code, 2 runs (144 atoms): 13 to 36 s each on 32 vCPUs (AMD EPYC).", "r²SCAN relaxation between two leads, in our DFT code, 2 runs (75 to 180 atoms): 27 to 127 s each on 32 vCPUs (AMD EPYC, Intel Xeon).", "r²SCAN transmission in our DFT code, 2 runs (115 to 276 atoms): 712 to 19,391 s each on 32 vCPUs (AMD EPYC).", "PBEsol transmission in our DFT code, 2 runs (115 to 276 atoms): 1,429 to 2,847 s each on 32 vCPUs (AMD EPYC).", "LAK transmission in our DFT code, 2 runs (115 to 276 atoms): 1,364 to 34,125 s each on 32 vCPUs (AMD EPYC, Intel Xeon).", "r²SCAN transmission in our DFT code, 2 runs (23 to 46 atoms): 114 to 492 s each on 16 vCPUs (Intel Xeon, Intel Xeon 6975P-C).", "PBEsol transmission in our DFT code, 2 runs (23 to 46 atoms): 174 to 356 s each on 16 vCPUs (Intel Xeon, Intel Xeon 6975P-C).", "LAK transmission in our DFT code, 2 runs (23 to 46 atoms): 64 to 725 s each on 16 vCPUs (Intel Xeon, Intel Xeon 6975P-C).", "r²SCAN relaxation of a bicrystal and its third vector, in our DFT code, 4 runs (24 to 60 atoms): 29 to 143 s each on 16 vCPUs (Intel Xeon, Intel Xeon 6975P-C, Intel Xeon Platinum 8259CL)."]}